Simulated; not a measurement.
{"title": "On SnF₄(001), SiCl₃(CH₃) hands one Cl to one Sn atom, and leaves with one of the surface's halogen atoms", "sort": "barrier of a ligand exchange", "process": "A model of a step in thermal atomic layer etching. Materials and reagents are varied systematically, so this pair needn't be a known or workable etch.", "equation": "F* + SiCl₃(CH₃) → Cl* + SiFCl₂(CH₃)", "notation": "A star marks what is bound to the surface. Each gas is the one written molecule, though some would condense or form dimers, as those of Al and Ga do strongly.", "surface": "SnF₄(001). The reacting atom is one of the top Sn atoms, chosen for its low coordination. It starts with 6 F as neighbours, of which 2 F are terminal. Only paths that hand the ligand to that atom were searched.", "series": [{"series": "On fluorides and fluorinated surfaces, SiCl₃(CH₃) hands one Cl to a metal atom, and leaves with one of the surface's halogen atoms", "what_changes": "the surface", "here": "SnF₄(001)"}, {"series": "On SnF₄(001), a reagent hands one Cl to one Sn atom, and leaves with one of the surface's halogen atoms", "what_changes": "the reagent", "here": "SiCl₃(CH₃)"}, {"series": "On SnF₄(001), a compound of Si hands one Cl to one Sn atom, and leaves with one of the surface's halogen atoms", "what_changes": "the ligands that stay", "here": "SiCl₃(CH₃)"}], "method": {"slab": "The slab was cut from the crystal, at r²SCAN+rVV10's lattice, as a stoichiometric and nonpolar one whose ending the learned potential PET-MAD chose. Both its sides were relaxed in r²SCAN+rVV10 before its lowest atoms were held. For this record DFT relaxed all but the 40 held atoms of the slab's 150 (Sn₃₀F₁₂₀), in a periodic cell of 12.84 by 12.84 Å at 90° (1.65 nm²) that is 30 Å high.", "dft": "Plane-wave PAW DFT, with a cutoff of 570 eV (around which the plane waves fade out), the Γ point alone, Gaussian smearing of 0.02 eV and a dipole correction. Each gas is one molecule in a box, at the same cutoff. Structures were converged on r²SCAN+rVV10's own forces, to 0.03 eV/Å unless a doubt says otherwise, by our optimiser, in which a learned potential only chooses the next point. Each energy is then a single point with a search for lower electronic states, magnetic ones included. The values in HSE06-D3(BJ), rev-vdW-DF2, RPBE and ωB97M-V are such single points on r²SCAN+rVV10's structures, and not those methods' own minima or saddles. RPBE has no dispersion term, so can put a state that dispersion binds, as it does a large adsorbed molecule, far too high.", "search": "Paths were searched with the potential PET-MAD (PET-MAD-S 1.6, learned from r²SCAN without spin), with D3(BJ) added. From 45 choices of reacting atoms it relaxed 224 poses with the bonds half made, tried to climb from 32 of them to saddles, and drove the bonds from 20 other starts, and found 17 paths, repeats included. The choices were of these sorts: Si goes to a terminal F of the same Sn atom; Si goes to a terminal F that isn't bonded to that Sn atom; Si goes to a bridging F of the same Sn atom. 4 of the lowest paths were then tried in DFT. The record gives one that runs downhill from the gas if there is one, and otherwise the lowest, preferring those without side reactions. Each saddle has a negative curvature in DFT, and was followed down on both sides. A lower path, or another reaction altogether, may exist. Any barrier between the gas and the path's start wasn't searched for in DFT. Where a path's products lie above its saddle, it was ranked mostly by their energy in the potential. The potential also searched for deeper bound states, from about 30 starts in which the ligand had already passed. By the potential, none was deep enough for its rise to the products to exceed the path's largest.", "zero_point_terms": "They are harmonic, from the vibrations of 15 atoms at and around the reacting bonds, with all the others held.", "warnings": "The optimiser's points go through the program's interface for dynamics, which can warn of a trajectory's energy whenever the search jumps to an unrelated structure. A real change of electronic state at a given structure shows against its single point, and is then listed as a doubt."}, "known_errors": ["This sort missed our check against the temperatures at which chlorosilanes begin to exchange Cl for F on fluoride powders, which tests only an order. Over 14 cases, the path's highest point over the free reagent in r²SCAN+rVV10 put 16 of 22 like pairs (73%) in the measured order, where the mark was 75% and chance gives 50%. No other reagent or sort of surface was tested. Si(CH₃)₄, which doesn't react, lay above SiCl₄ on 5 of the 5 fluorides that have both values, where the mark was 5 of 6. No single step's measured barrier was found.", "A search with twice the effort and another seed led DFT to a highest saddle or a product over 0.1 eV lower in 8 of 28 repeated cases (by up to 1.19 eV), and to another sort of outcome in 3. On bare oxides alone, it found a lower one in 4 of 7. A finer k-mesh changed 14 cases' energies by 0.003 eV on average (0.4% of their mean size), and by at most 0.01.", "Molecules and crystals passed our check of the changes between like cases, against measured or tabulated enthalpies, which include the vibrations that these energies lack. r²SCAN+rVV10's mean errors, with their shares of the enthalpies' mean size, were 0.17 eV (5%) for 19 sublimations of halides, 0.10 eV (9%) for 13 gaseous dimers and adducts, 0.31 eV (33%) for 9 gas reactions that each exchange two to four F for Cl (half of it from InF₃ alone) and 0.33 eV (35%) for 4 reactions that form gaseous acetylacetonates. In the first two groups its values mostly lie above the enthalpies. On r²SCAN+rVV10's structures the four shares were 4, 8, 50 and 52% in HSE06-D3(BJ); 11, 10, 39 and 46% in rev-vdW-DF2; 43, 42, 41 and 53% in RPBE; 4, 5, 35 and 24% in ωB97M-V.", "Energies are electronic ones, extrapolated to no smearing, with no zero-point, thermal or entropy terms and no spin–orbit coupling. They hold for this slab and coverage, and the slab's size wasn't varied for this case."], "reacting_bonds": {"site_and_mechanism": "Si goes to a terminal F of the same Sn atom", "bonds_to_form": ["Cl152–Sn13", "Si151–F79"], "bonds_to_break": ["Si151–Cl152"], "bonds_free_to_break_or_stay": ["F79–Sn13"]}, "outcome": "One saddle was found on the path.", "values": [{"quantity": "barrier", "definition": "The energy of the saddle less that of the path's start.", "eV": {"r²SCAN+rVV10": 0.89, "HSE06-D3(BJ)": 0.95, "rev-vdW-DF2": 0.8, "RPBE": 1.11, "ωB97M-V": 0.91}, "agreement": "The slab's 4 methods with dispersion span 0.15 eV, or 17% of r²SCAN+rVV10's value.", "zero_point_term_to_add_eV": {"r²SCAN+rVV10": 0.0}}, {"quantity": "saddle's energy from the gas", "definition": "The energy of the saddle less that of the reactants apart. It's negative where the saddle lies below the gas's level.", "eV": {"r²SCAN+rVV10": 0.47, "HSE06-D3(BJ)": 0.59, "rev-vdW-DF2": 0.52, "RPBE": 1.56, "ωB97M-V": 0.5}, "agreement": "The slab's 4 methods with dispersion agree on the sign, and span 0.12 eV, or 26% of r²SCAN+rVV10's value. RPBE, without dispersion, has the same sign as r²SCAN+rVV10.", "zero_point_term_to_add_eV": {"r²SCAN+rVV10": 0.02}}, {"quantity": "reverse barrier", "definition": "The energy of the saddle less that of the path's end.", "eV": {"r²SCAN+rVV10": 1.74, "HSE06-D3(BJ)": 1.87, "rev-vdW-DF2": 1.66, "RPBE": 1.98, "ωB97M-V": 1.82}, "agreement": "The slab's 4 methods with dispersion span 0.21 eV, or 12% of r²SCAN+rVV10's value.", "zero_point_term_to_add_eV": {"r²SCAN+rVV10": -0.01}}, {"quantity": "largest rise", "definition": "Each method's own largest rise from one state to a later one, between the reactants and the products, among the states that it calculated. In r²SCAN+rVV10 it's from the path's start to the saddle.", "eV": {"r²SCAN+rVV10": 0.89, "HSE06-D3(BJ)": 0.95, "rev-vdW-DF2": 0.8, "RPBE": 1.56, "ωB97M-V": 0.91}, "agreement": "The slab's 4 methods with dispersion span 0.15 eV, or 17% of r²SCAN+rVV10's value.", "zero_point_term_to_add_eV": {"r²SCAN+rVV10": 0.0}}, {"quantity": "adsorption energy", "definition": "The energy of the path's start less that of the reactants apart. It's negative where the gas binds, before it reacts. Only places near the reacting sites were searched.", "eV": {"r²SCAN+rVV10": -0.41, "HSE06-D3(BJ)": -0.36, "rev-vdW-DF2": -0.27, "RPBE": 0.45, "ωB97M-V": -0.41}, "agreement": "The slab's 4 methods with dispersion agree on the sign, and span 0.14 eV, or 34% of r²SCAN+rVV10's value. RPBE, without dispersion, has the opposite sign to r²SCAN+rVV10.", "zero_point_term_to_add_eV": {"r²SCAN+rVV10": 0.02}}, {"quantity": "reaction energy", "definition": "The energy of the products apart less that of the reactants apart. It's negative where the step releases energy. The surface after was relaxed from this path's end, and may not be in its lowest form.", "eV": {"r²SCAN+rVV10": -0.82, "HSE06-D3(BJ)": -0.85, "rev-vdW-DF2": -0.8, "RPBE": -0.66, "ωB97M-V": -0.87}, "agreement": "The slab's 4 methods with dispersion agree on the sign, and span 0.07 eV, or 9% of r²SCAN+rVV10's value. RPBE, without dispersion, has the same sign as r²SCAN+rVV10.", "zero_point_term_to_add_eV": {"r²SCAN+rVV10": 0.01}}, {"quantity": "reaction energy before anything leaves", "definition": "The energy of the path's end less that of the reactants apart.", "eV": {"r²SCAN+rVV10": -1.27, "HSE06-D3(BJ)": -1.28, "rev-vdW-DF2": -1.14, "RPBE": -0.42, "ωB97M-V": -1.31}, "agreement": "The slab's 4 methods with dispersion agree on the sign, and span 0.17 eV, or 13% of r²SCAN+rVV10's value. RPBE, without dispersion, has the same sign as r²SCAN+rVV10.", "zero_point_term_to_add_eV": {"r²SCAN+rVV10": 0.03}}, {"quantity": "desorption energy of what leaves", "definition": "The energy of the products apart less that of the path's end. It includes the surface's relaxation afterwards, and no barrier to it was searched for.", "eV": {"r²SCAN+rVV10": 0.45, "HSE06-D3(BJ)": 0.43, "rev-vdW-DF2": 0.34, "RPBE": -0.23, "ωB97M-V": 0.45}, "agreement": "The slab's 4 methods with dispersion agree on the sign, and span 0.11 eV, or 24% of r²SCAN+rVV10's value. RPBE, without dispersion, has the opposite sign to r²SCAN+rVV10.", "zero_point_term_to_add_eV": {"r²SCAN+rVV10": -0.02}}], "rate_constants": {"about": "log₁₀ of rates in s⁻¹ over one saddle at one site, by harmonic transition-state theory. Each takes its method's energies, and r²SCAN+rVV10's quantum vibrations of the atoms that the zero-point terms cover, with those under 50 cm⁻¹ raised to that. The spread is that of the methods with dispersion. It isn't the whole error, since tunnelling, other paths, anharmonic motion and the other atoms' entropy are left out. None is given where a barrier is too low for the theory, or from a molecule that the method binds by under 3kT. They haven't been checked against measurements, and aren't rates of growth or etching.", "tables": [{"of": "From the gas over the saddle. It's for a free site and an ideal gas at 1 Torr, and holds while adsorbed molecules mostly desorb again. None is given where they would mostly fill the site.", "rates": [{"celsius": 150, "log10_per_second": {"r²SCAN+rVV10": -6.5, "HSE06-D3(BJ)": -7.9, "rev-vdW-DF2": -7.1, "RPBE": -19.5, "ωB97M-V": -6.9}, "spread_in_decades": 1.4}, {"celsius": 250, "log10_per_second": {"r²SCAN+rVV10": -5.3, "HSE06-D3(BJ)": -6.4, "rev-vdW-DF2": -5.8, "RPBE": -15.8, "ωB97M-V": -5.6}, "spread_in_decades": 1.1}, {"celsius": 350, "log10_per_second": {"r²SCAN+rVV10": -4.4, "HSE06-D3(BJ)": -5.4, "rev-vdW-DF2": -4.8, "RPBE": -13.2, "ωB97M-V": -4.6}, "spread_in_decades": 1.0}]}, {"of": "From the path's start over the saddle. The molecule can desorb instead, so this doesn't rank gases by how readily they react.", "rates": [{"celsius": 150, "log10_per_second": {"r²SCAN+rVV10": 1.1, "HSE06-D3(BJ)": 0.3, "rev-vdW-DF2": 2.1, "RPBE": null, "ωB97M-V": 0.7}, "spread_in_decades": 1.8}, {"celsius": 250, "log10_per_second": {"r²SCAN+rVV10": 3.1, "HSE06-D3(BJ)": 2.4, "rev-vdW-DF2": 3.9, "RPBE": null, "ωB97M-V": 2.8}, "spread_in_decades": 1.5}, {"celsius": 350, "log10_per_second": {"r²SCAN+rVV10": 4.4, "HSE06-D3(BJ)": 3.9, "rev-vdW-DF2": 5.1, "RPBE": null, "ωB97M-V": 4.2}, "spread_in_decades": 1.2}]}, {"of": "Backwards from the path's end over the saddle. The molecule can desorb instead, so this doesn't rank gases by how readily they react.", "rates": [{"celsius": 150, "log10_per_second": {"r²SCAN+rVV10": -9.2, "HSE06-D3(BJ)": -10.6, "rev-vdW-DF2": -8.2, "RPBE": null, "ωB97M-V": -10.0}, "spread_in_decades": 2.4}, {"celsius": 250, "log10_per_second": {"r²SCAN+rVV10": -5.2, "HSE06-D3(BJ)": -6.4, "rev-vdW-DF2": -4.4, "RPBE": null, "ωB97M-V": -5.9}, "spread_in_decades": 2.0}, {"celsius": 350, "log10_per_second": {"r²SCAN+rVV10": -2.5, "HSE06-D3(BJ)": -3.6, "rev-vdW-DF2": -1.9, "RPBE": null, "ωB97M-V": -3.1}, "spread_in_decades": 1.7}]}]}, "states": {"about": "All of these are r²SCAN+rVV10's, unless a key names another method. An atom's number is its place in the cell, and a bonded neighbour is any atom within about 1.3 times the sum of the covalent radii, which at a saddle can be a mere contact. Energies count from the surface before the step, with any arriving gas far away. An imaginary wavenumber is from DFT's curvature along a direction that the optimiser's model gave, so its size is a lower limit. Stiff vibrations are the harmonic ones above 1300 cm⁻¹, of the atoms around the reacting bonds alone. A slab's gap and edges are those of the whole thin slab at its k-points, surface states and underside included, so they aren't the material's own. Where a molecule has no bound empty level, its LUMO is a state of its box. The dipole is the whole cell's, and is positive where its positive end is on top.", "in_order": [{"state": "the surface before the step", "is": "a minimum", "lengths_Å": {"F79–Sn13": 1.87}, "bonded_neighbours_Å": {"Sn13": "F79 1.87, F80 1.89, F78 2.03, F83 2.03, F117 2.03, F92 2.03", "F79": "Sn13 1.87"}, "bader_charges_e": {"Sn13": 2.87, "F79": -0.66}, "gap_eV": {"r²SCAN+rVV10": 4.47, "HSE06-D3(BJ)": 5.94}, "band_edges_from_the_vacuum_eV": {"r²SCAN+rVV10": {"highest_filled": -11.32, "lowest_empty": -6.85}, "HSE06-D3(BJ)": {"highest_filled": -12.55, "lowest_empty": -6.61}}, "dipole_e_Å": 0.0}, {"state": "the arriving gas", "is": "a molecule of SiCH₃Cl₃", "lengths_Å": {"Si151–Cl152": 2.04}, "stiff_vibrations_per_cm": [1443, 1444, 3043, 3127, 3128], "bonded_neighbours_Å": {"Si151": "C155 1.84, Cl153 2.04, Cl152 2.04, Cl154 2.04", "Cl152": "Si151 2.04"}, "bader_charges_e": {"Si151": 2.99, "Cl152": -0.78}, "homo_lumo_gap_eV": {"r²SCAN+rVV10": 7.48, "HSE06-D3(BJ)": 8.03}}, {"state": "the path's start", "is": "a minimum", "energy_eV": -0.41, "lengths_Å": {"Cl152–Sn13": 4.02, "Si151–F79": 3.21, "Si151–Cl152": 2.05, "F79–Sn13": 1.88}, "stiff_vibrations_per_cm": [1441, 1446, 3036, 3127, 3133], "bonded_neighbours_Å": {"Sn13": "F79 1.88, F80 1.89, F92 2.03, F78 2.03, F117 2.04, F83 2.04", "F79": "Sn13 1.88", "Si151": "C155 1.83, Cl153 2.03, Cl152 2.05, Cl154 2.06", "Cl152": "Si151 2.05"}, "bader_charges_e": {"Sn13": 2.87, "F79": -0.68, "Si151": 2.99, "Cl152": -0.76, "sum over the atoms from the gas": 0.06}, "gap_eV": {"r²SCAN+rVV10": 1.87, "HSE06-D3(BJ)": 2.76}, "dipole_e_Å": 0.39}, {"state": "the saddle", "is": "a saddle", "energy_eV": 0.47, "lengths_Å": {"Cl152–Sn13": 2.46, "Si151–F79": 1.94, "Si151–Cl152": 2.35, "F79–Sn13": 2.09}, "angles_deg": {"Si151–Cl152–Sn13": 92, "F79–Sn13–Cl152": 69, "Cl152–Si151–F79": 73, "Sn13–F79–Si151": 119}, "imaginary_wavenumber_per_cm": 108, "stiff_vibrations_per_cm": [1439, 1447, 3041, 3120, 3153], "bonded_neighbours_Å": {"Sn13": "F80 1.91, F117 2.04, F83 2.05, F79 2.09, F78 2.10, F92 2.12, Cl152 2.46", "F79": "Si151 1.94, Sn13 2.09", "Si151": "C155 1.84, F79 1.94, Cl154 2.04, Cl153 2.08, Cl152 2.35", "Cl152": "Si151 2.35, Sn13 2.46"}, "bader_charges_e": {"Sn13": 2.76, "F79": -0.81, "Si151": 2.97, "Cl152": -0.56}, "gap_eV": {"r²SCAN+rVV10": 2.2, "HSE06-D3(BJ)": 3.1}, "dipole_e_Å": 0.53}, {"state": "the path's end", "is": "a minimum", "energy_eV": -1.27, "lengths_Å": {"Cl152–Sn13": 2.26, "Si151–F79": 1.6, "Si151–Cl152": 3.94, "F79–Sn13": 3.84}, "stiff_vibrations_per_cm": [1445, 1447, 3042, 3123, 3145], "bonded_neighbours_Å": {"Sn13": "F80 1.89, F117 2.04, F83 2.05, F92 2.05, F78 2.06, Cl152 2.26", "F79": "Si151 1.60", "Si151": "F79 1.60, C155 1.83, Cl153 2.03, Cl154 2.04", "Cl152": "Sn13 2.26"}, "bader_charges_e": {"Sn13": 2.7, "F79": -0.88, "Si151": 3.09, "Cl152": -0.45}, "gap_eV": {"r²SCAN+rVV10": 1.94, "HSE06-D3(BJ)": 2.86}, "dipole_e_Å": 0.36}, {"state": "the surface after the step", "is": "a minimum", "lengths_Å": {"Cl152–Sn13": 2.27}, "bonded_neighbours_Å": {"Sn13": "F80 1.89, F117 2.05, F92 2.05, F78 2.05, F83 2.05, Cl152 2.27", "Cl152": "Sn13 2.27"}, "bader_charges_e": {"Sn13": 2.7, "Cl152": -0.46}, "gap_eV": {"r²SCAN+rVV10": 3.22, "HSE06-D3(BJ)": 4.21}, "band_edges_from_the_vacuum_eV": {"r²SCAN+rVV10": {"highest_filled": -9.85, "lowest_empty": -6.64}, "HSE06-D3(BJ)": {"highest_filled": -10.59, "lowest_empty": -6.39}}, "dipole_e_Å": 0.19}, {"state": "the leaving gas", "is": "a molecule of SiCH₃Cl₂F", "lengths_Å": {"Si151–F79": 1.58}, "stiff_vibrations_per_cm": [1443, 1446, 3039, 3123, 3130], "bonded_neighbours_Å": {"F79": "Si151 1.58", "Si151": "F79 1.58, C155 1.83, Cl154 2.03, Cl153 2.03"}, "bader_charges_e": {"F79": -0.87, "Si151": 3.1}, "homo_lumo_gap_eV": {"r²SCAN+rVV10": 7.93, "HSE06-D3(BJ)": 8.3}}]}, "structures": {"about": "Positions in Å of the reacting groups and the atoms that hold them, with the vacuum along +z. The minima and saddles are r²SCAN+rVV10's. The slab is periodic in its plane, so two bonded atoms may be printed a cell apart.", "the path's start": "Sn13 6.41 0.00 15.56; F78 7.08 1.92 15.59; F79 6.13 0.09 17.41; F80 6.50 -0.03 13.68; F83 8.34 -0.65 15.72; F92 5.79 -1.93 15.59; F117 4.49 0.65 15.41; Si151 8.28 -0.50 19.71; Cl152 7.83 -2.19 18.63; Cl153 9.85 -0.96 20.92; Cl154 8.90 1.03 18.48; C155 6.82 0.04 20.67; H156 5.98 0.24 20.00; H157 6.53 -0.74 21.38; H158 7.05 0.95 21.23", "the saddle": "Sn13 6.39 0.07 15.79; F78 7.34 1.89 15.36; F79 6.04 1.47 17.30; F80 6.41 0.03 13.88; F83 8.33 -0.61 15.73; F92 5.77 -1.93 15.42; F117 4.40 0.48 15.58; Si151 6.59 1.05 19.11; Cl152 6.30 -1.00 18.00; Cl153 6.65 -0.08 20.86; Cl154 8.55 1.40 18.69; C155 5.46 2.42 19.59; H156 5.62 3.29 18.95; H157 4.43 2.09 19.46; H158 5.62 2.67 20.64", "the path's end": "Sn13 6.42 -0.01 15.65; F78 7.08 1.94 15.69; F79 5.34 2.89 17.92; F80 6.42 0.07 13.76; F83 8.37 -0.63 15.52; F92 5.76 -1.95 15.44; F117 4.49 0.65 15.60; Si151 5.48 3.23 19.48; Cl152 6.42 -0.25 17.90; Cl153 3.83 2.43 20.36; Cl154 7.14 2.26 20.16; C155 5.63 5.03 19.79; H156 6.43 5.45 19.19; H157 4.70 5.55 19.57; H158 5.87 5.18 20.85"}, "run_times": ["search for a molecule's low forms with the learned potential OrbMol-v2, 2 runs (8 atoms): 15 to 17 s each on 8 vCPUs (AMD EPYC, Intel Xeon).", "search for the step's paths with the learned potential PET-MAD and D3(BJ) (158 atoms): 8,304 s on 16 vCPUs (AMD EPYC).", "r²SCAN+rVV10 relaxation, with the learned potential PET-MAD choosing the steps, 6 runs (150 to 158 atoms): 50 to 229 s each on 16 vCPUs (AMD EPYC, Intel Xeon).", "r²SCAN+rVV10 single point, with a search for lower electronic states, 9 runs (150 to 158 atoms): 76 to 384 s each on 16 vCPUs (AMD EPYC, Intel Xeon, Intel Xeon 6975P-C, Intel Xeon Platinum 8259CL).", "r²SCAN+rVV10 relaxation of a molecule in the DFT code, with the learned potential PET-MAD choosing the steps, 3 runs (8 atoms): 45 to 116 s each on 8 vCPUs (AMD EPYC, Intel Xeon).", "r²SCAN+rVV10 single point of a molecule in the DFT code, with a search for lower electronic states, 5 runs (8 atoms): 56 to 70 s each on 8 vCPUs (AMD EPYC, AMD EPYC 9755, Intel Xeon).", "r²SCAN+rVV10 search for saddles and their ends in the DFT code, with the learned potential PET-MAD choosing the steps (158 atoms): 1,886 s on 16 vCPUs (Intel Xeon).", "rev-vdW-DF2 single point of a molecule in the DFT code, with a search for lower electronic states, 4 runs (8 atoms): 39 to 59 s each on 8 vCPUs (AMD EPYC, Intel Xeon).", "RPBE single point of a molecule in the DFT code, with a search for lower electronic states, 4 runs (8 atoms): 21 to 33 s each on 8 vCPUs (AMD EPYC, Intel Xeon).", "HSE06-D3(BJ) single point of a molecule in the DFT code, with a search for lower electronic states, 4 runs (8 atoms): 44 to 61 s each on 8 vCPUs (AMD EPYC, Intel Xeon).", "ωB97M-V single point of a molecule in the DFT code, with a search for lower electronic states, 2 runs (8 atoms): 223 to 229 s each on 8 vCPUs (AMD EPYC).", "rev-vdW-DF2 single point, with a search for lower electronic states, 2 runs (150 atoms): 56 s each on 16 vCPUs (AMD EPYC).", "RPBE single point, with a search for lower electronic states, 2 runs (150 atoms): 42 to 44 s each on 16 vCPUs (AMD EPYC).", "HSE06-D3(BJ) single point, with a search for lower electronic states, 2 runs (150 atoms): 19 s each on one H200.", "ωB97M-V single point, with a search for lower electronic states, 2 runs (150 atoms): 39 to 40 s each on one H200.", "rev-vdW-DF2 single points on 4 structures in the DFT code, with a search for lower electronic states (158 atoms): 811 s on 16 vCPUs (Intel Xeon).", "RPBE single points on 4 structures in the DFT code, with a search for lower electronic states (158 atoms): 423 s on 16 vCPUs (Intel Xeon 6975P-C).", "HSE06-D3(BJ) single points on 4 structures in the DFT code, with a search for lower electronic states (158 atoms): 96 s on one H100.", "ωB97M-V single points on 4 structures in the DFT code, with a search for lower electronic states (158 atoms): 193 s on one H100.", "r²SCAN+rVV10 force constants by finite differences in the DFT code, 5 runs (150 to 158 atoms): 563 to 3,825 s each on 16 vCPUs (AMD EPYC, Intel Xeon, Intel Xeon 6975P-C).", "r²SCAN+rVV10 force constants by finite differences in the DFT code, 2 runs (8 atoms): 338 to 445 s each on 8 vCPUs (AMD EPYC, Intel Xeon).", "search for bound states with the learned potential PET-MAD and D3(BJ) (158 atoms): 537 s on 16 vCPUs (AMD EPYC).", "search for low forms with the learned potential PET-MAD and D3(BJ) (150 atoms): 2,541 s on 16 vCPUs (AMD EPYC).", "r²SCAN+rVV10 relaxation of a molecule in the DFT code, with the learned potential OrbMol-v2 choosing the steps, 2 runs (8 atoms): 35 to 36 s each on 16 vCPUs (AMD EPYC).", "a run of the DFT code that needed more memory, 2 runs (8 atoms): 96 to 100 s each on 8 vCPUs (AMD EPYC).", "ωB97M-V single point of a molecule in the DFT code, with a search for lower electronic states, 2 runs (8 atoms): 15 to 22 s each on one H200."]}